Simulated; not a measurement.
{"material": "amorphous SiO₂/largely crystalline HfO₂ with an oxide layer of 50% Dy and 50% Nb", "family": "dipole layers between amorphous silica and largely crystalline hafnia", "design": {"dopant": "Dy", "codopant": "Nb", "share": 50}, "added_cations_1e14_per_cm2": {"Dy": 3.63, "Nb": 3.63}, "method": "Learned potentials made this structure. NEP89 quenched the two films, and PET-MAD relaxed them, and then, with every mass set to 25 u, melted the middle of the stack at 5000 K, held it at 3200 K for 4.5 ps, cooled it to 1400 K in 9 ps and then to 100 K, and relaxed it. r²SCAN in our DFT code at 500 eV (PAW, Γ point, dipole correction) then relaxed it for up to 12 steps, towards 0.12 eV/Å. Atoms tagged 0 stayed where the potentials put them, and those tagged 2 moved as one body. The undoped stacks' and crystalline oxides' values were calculated beforehand in our DFT code, with the same PAW files. A threshold shift is the vacuum step of a blank, which is the same stack with a layer of HfO₂, less this stack's. The learned potential is poor for open 4f shells, so it melted Y in place of Dy, and only the DFT relaxation tells the two apart. There Dy is trivalent, with its 4f electrons held in the core, so their levels are left out of the gap.", "check_against_measurements": "This method missed its check: for six elements, differences between mean shifts were 0.32 V off, where 0.25 was allowed and predicting no change gives 0.44. That supports a large change's direction, and not its size. The other quantities are unchecked. Measured with Dy alone, in other stacks: about −0.25 V from a 1 nm cap, of which an unknown share reached the interface (Van Elshocht et al., Journal of Vacuum Science and Technology B 27, 209, 2009). No measured shift was compared for Nb.", "limits": "There is no silicon channel, gate metal or fixed charge, and the layer was put at the interface by hand. The potentials have no explicit long-range electrostatics. PET-MAD's energies favour large dipoles more than r²SCAN's do, so it probably exaggerates differences between layers. The slab's free faces can set its gap. The melt's height is fixed by an assumed volume for each oxide, which the added thickness mostly repeats.", "note": "This is one small glass. Its step scatters from glass to glass by 0.6 to 1.2 V, depending on the layer, so only the mean of many is a prediction. A state's shares are as our DFT code divides it among the atoms, and another division would give other shares.", "caution": "Some of these results are doubtful; see the notes after them.", "zero_of_the_shifts": "The blank only adds HfO₂ to HfO₂, which should shift nothing, yet its vacuum step lies 0.26 ± 0.05 V from that of the stack with no layer, for an unknown cause. So the zero of these shifts is unsure by about that much, and those from the blank were mostly more negative than the measured ones.", "threshold_shift_of_all_cells_V": {"mean": -0.308, "standard_error": 0.074, "cells": 126, "mean_from_the_stack_with_no_layer": -0.041}, "r2SCAN": {"vacuum_step_hafnia_less_silica_eV": -1.334, "slab_gap_eV": 3.716, "highest_filled_state_shares": {"Si": 0.0, "O": 0.95, "Hf": 0.05, "Nb": 0.0, "Dy": 0.0}, "lowest_empty_state_shares": {"Si": 0.01, "O": 0.33, "Hf": 0.02, "Nb": 0.63, "Dy": 0.02}, "threshold_shift_V": -0.688, "largest_force_left_eV_per_angstrom": 0.189, "dopants": {"Dy": {"effective_coordination_number": 4.91, "oxygen_bond_angstrom": 2.224, "share_of_its_oxygens_on_Si": 0.58, "share_of_its_oxygens_on_Hf": 0.16}, "Nb": {"effective_coordination_number": 4.18, "oxygen_bond_angstrom": 1.882, "share_of_its_oxygens_on_Si": 0.13, "share_of_its_oxygens_on_Hf": 0.33}}, "Si_O_Si_bridges": 43, "oxygens_on_one_Si": 10, "O_O_bonds": 0}, "structure_from_the_learned_potentials": {"cell_angstrom": [10.5, 10.5, 30.0], "elements": "Si O Si O Si O Si Si O O O Si O Si O O O Si O O O O Si O Si O O O O Si O O O O O O Si Si Si Si Si O O O O O Si O O O O O O O O O Si O O O Si Si O O O Si O Si O O Si Si O O Hf Hf O O Hf O Hf O O O O Hf Hf O Hf O Hf O O Hf O O O O O Hf O Hf O O O O Hf O O O O Hf O O Hf O O Hf Hf O O Hf O Hf Hf O Hf O O O Hf O O O Hf O O O O O O Hf Hf O Nb O O O O Nb O O Dy Nb O O O O Dy O O O O Dy Dy Nb O O", "tags": "010100001111110111111101100110010010111010000111100000100001010011010010121221122121122112221112211121211111221211112211122212121221221222121222111111111111111111111111", "positions_angstrom": [[3.743, 9.258, 7.452], [5.637, 2.515, 13.885], [0.996, 9.025, 6.61], [2.696, 1.458, 10.358], [5.669, 6.847, 7.618], [3.729, 0.395, 7.665], [1.188, 6.043, 6.291], [9.689, 3.949, 6.059], [8.201, 10.427, 15.402], [1.405, 6.115, 14.679], [9.667, 4.195, 12.495], [8.721, 1.402, 9.486], [1.699, 7.144, 10.077], [3.176, 4.363, 12.079], [6.398, 7.084, 9.043], [6.603, 8.653, 14.412], [4.568, 7.183, 14.697], [8.798, 6.87, 10.533], [0.442, 4.784, 10.095], [8.968, 0.261, 10.589], [4.744, 4.695, 12.548], [2.646, 3.252, 13.119], [3.985, 4.706, 6.412], [8.636, 1.78, 12.709], [5.116, 8.517, 15.393], [5.349, 4.508, 5.486], [6.988, 3.467, 7.32], [8.778, 2.831, 10.294], [2.95, 0.201, 12.653], [10.188, 5.199, 8.725], [9.614, 4.097, 7.687], [0.492, 0.892, 12.139], [8.946, 6.193, 9.01], [3.477, 3.138, 6.651], [1.994, 5.519, 12.121], [4.702, 2.614, 8.732], [5.695, 3.25, 12.504], [8.177, 9.215, 14.362], [3.926, 2.51, 10.172], [4.295, 1.884, 7.348], [8.603, 3.195, 11.891], [2.595, 9.152, 6.302], [4.532, 5.652, 7.662], [8.241, 4.316, 5.354], [0.747, 9.041, 8.221], [3.292, 3.977, 10.514], [0.97, 6.058, 10.963], [5.5, 7.783, 11.666], [8.862, 9.7, 12.977], [8.18, 1.117, 6.316], [0.695, 7.567, 5.944], [9.844, 1.242, 8.325], [0.072, 10.287, 6.122], [0.232, 5.026, 5.473], [1.496, 9.649, 10.634], [2.716, 5.594, 5.887], [6.854, 4.629, 6.169], [5.634, 1.477, 6.535], [7.288, 1.22, 8.727], [5.053, 2.299, 11.34], [9.772, 1.103, 6.674], [9.406, 0.476, 12.128], [5.046, 8.304, 7.115], [3.22, 8.6, 8.845], [7.48, 6.207, 11.288], [6.596, 7.508, 10.584], [6.85, 6.189, 6.678], [1.741, 8.622, 9.451], [0.929, 5.877, 7.902], [10.278, 2.436, 5.875], [1.95, 0.452, 11.468], [7.044, 1.832, 7.23], [6.663, 9.991, 18.953], [2.994, 3.057, 22.633], [5.449, 1.384, 19.143], [1.746, 6.549, 24.22], [5.849, 4.803, 24.643], [4.117, 6.493, 19.007], [2.763, 10.065, 20.493], [0.599, 4.8, 24.646], [1.746, 3.051, 24.22], [4.109, 1.313, 20.932], [8.244, 3.05, 22.634], [8.902, 1.358, 17.607], [5.298, 8.406, 17.009], [9.657, 8.299, 23.115], [6.996, 3.051, 24.22], [4.13, 8.355, 20.812], [2.732, 3.032, 20.486], [0.601, 8.3, 24.64], [4.408, 8.303, 23.115], [5.523, 10.053, 22.83], [4.128, 4.769, 20.958], [5.405, 4.787, 19.363], [9.082, 7.916, 14.812], [0.601, 1.301, 24.643], [8.243, 6.554, 22.633], [9.345, 1.256, 20.931], [9.493, 3.172, 19.176], [5.435, 8.154, 19.046], [3.042, 4.804, 24.592], [7.92, 6.546, 20.533], [0.272, 6.548, 22.83], [4.228, 9.86, 15.215], [8.05, 8.443, 17.217], [6.585, 3.149, 18.973], [7.98, 10.024, 20.572], [9.357, 8.297, 21.03], [0.274, 3.051, 22.829], [2.992, 10.05, 22.632], [9.368, 9.916, 19.05], [9.658, 4.799, 23.117], [6.822, 4.808, 20.829], [1.588, 4.825, 20.783], [10.488, 1.274, 19.024], [1.342, 6.583, 18.887], [8.293, 1.305, 24.591], [1.744, 10.05, 24.217], [0.161, 8.257, 19.467], [3.353, 1.817, 16.164], [4.042, 10.213, 18.855], [9.658, 1.302, 23.116], [5.85, 1.301, 24.645], [6.994, 6.552, 24.219], [7.988, 3.036, 20.519], [3.043, 8.301, 24.59], [2.765, 6.563, 20.5], [3.042, 1.303, 24.585], [6.825, 8.252, 20.663], [8.29, 4.802, 24.588], [4.408, 4.802, 23.116], [6.833, 1.296, 20.663], [8.293, 8.302, 24.592], [8.242, 10.053, 22.634], [0.093, 4.899, 19.41], [5.522, 3.052, 22.831], [2.993, 6.552, 22.633], [5.851, 8.304, 24.642], [1.243, 1.24, 17.417], [0.27, 10.05, 22.83], [0.817, 3.268, 15.716], [4.41, 1.301, 23.114], [6.996, 10.052, 24.221], [5.522, 6.553, 22.828], [7.709, 0.073, 17.247], [1.587, 8.249, 20.888], [2.721, 4.883, 16.884], [9.32, 6.59, 19.061], [8.049, 8.319, 10.414], [1.608, 6.371, 16.442], [9.357, 4.876, 21.019], [10.211, 5.914, 16.746], [3.966, 1.264, 14.131], [2.108, 2.978, 16.938], [10.116, 6.815, 11.471], [1.577, 1.338, 20.459], [1.417, 9.767, 18.921], [7.282, 5.991, 15.502], [6.061, 6.496, 13.398], [6.158, 1.078, 17.177], [4.052, 3.03, 18.91], [7.126, 3.832, 12.131], [1.423, 3.37, 18.77], [2.788, 10.148, 17.041], [0.765, 4.238, 13.823], [8.567, 6.909, 16.349], [6.6, 6.421, 18.862], [1.99, 8.151, 16.62]]}, "structure_after_r2SCAN": {"cell_angstrom": [10.5, 10.5, 30.0], "elements": "Si O Si O Si O Si Si O O O Si O Si O O O Si O O O O Si O Si O O O O Si O O O O O O Si Si Si Si Si O O O O O Si O O O O O O O O O Si O O O Si Si O O O Si O Si O O Si Si O O Hf Hf O O Hf O Hf O O O O Hf Hf O Hf O Hf O O Hf O O O O O Hf O Hf O O O O Hf O O O O Hf O O Hf O O Hf Hf O O Hf O Hf Hf O Hf O O O Hf O O O Hf O O O O O O Hf Hf O Nb O O O O Nb O O Dy Nb O O O O Dy O O O O Dy Dy Nb O O", "tags": "010100001111110111111101100110010010111010000111100000100001010011010010121221122121122112221112211121211111221211112211122212121221221222121222111111111111111111111111", "positions_angstrom": [[3.743, 9.258, 7.452], [5.616, 2.369, 13.9], [0.996, 9.025, 6.61], [2.748, 1.436, 10.381], [5.669, 6.847, 7.618], [3.729, 0.395, 7.665], [1.188, 6.043, 6.291], [9.689, 3.949, 6.059], [8.113, 10.404, 15.397], [1.636, 5.712, 14.848], [9.702, 4.195, 12.528], [8.716, 1.43, 9.489], [1.7, 7.133, 10.106], [3.16, 4.315, 12.12], [6.398, 7.084, 9.043], [6.766, 8.473, 14.414], [4.834, 6.902, 14.823], [8.812, 6.861, 10.53], [0.438, 4.78, 10.097], [8.983, 0.288, 10.584], [4.729, 4.605, 12.621], [2.632, 3.157, 13.105], [3.985, 4.706, 6.412], [8.669, 1.791, 12.726], [5.322, 8.28, 15.454], [5.349, 4.508, 5.486], [6.988, 3.467, 7.32], [8.718, 2.852, 10.329], [2.954, 0.131, 12.665], [10.188, 5.199, 8.725], [9.614, 4.097, 7.687], [0.524, 0.936, 12.122], [8.946, 6.193, 9.01], [3.477, 3.138, 6.651], [1.974, 5.466, 12.158], [4.702, 2.614, 8.732], [5.683, 3.174, 12.558], [8.263, 9.212, 14.337], [3.963, 2.501, 10.188], [4.295, 1.884, 7.348], [8.602, 3.22, 11.938], [2.595, 9.152, 6.302], [4.532, 5.652, 7.662], [8.241, 4.316, 5.354], [0.747, 9.041, 8.221], [3.316, 3.955, 10.551], [0.972, 6.035, 10.996], [5.536, 7.654, 11.737], [8.901, 9.732, 12.953], [8.18, 1.117, 6.316], [0.695, 7.567, 5.944], [9.844, 1.242, 8.325], [0.072, 10.287, 6.122], [0.232, 5.026, 5.473], [1.496, 9.653, 10.63], [2.716, 5.594, 5.887], [6.854, 4.629, 6.169], [5.634, 1.477, 6.535], [7.288, 1.22, 8.727], [5.132, 2.286, 11.31], [9.772, 1.103, 6.674], [9.442, 0.506, 12.112], [5.046, 8.304, 7.115], [3.22, 8.6, 8.845], [7.513, 6.132, 11.241], [6.595, 7.445, 10.601], [6.85, 6.189, 6.678], [1.739, 8.609, 9.458], [0.929, 5.877, 7.902], [10.278, 2.436, 5.875], [1.976, 0.441, 11.473], [7.044, 1.832, 7.23], [6.867, 9.713, 19.071], [3.038, 2.763, 22.8], [5.525, 1.11, 19.377], [1.789, 6.255, 24.386], [5.892, 4.509, 24.81], [4.24, 6.242, 19.143], [2.873, 9.693, 20.626], [0.642, 4.506, 24.813], [1.79, 2.757, 24.386], [4.168, 1.011, 21.104], [8.287, 2.756, 22.8], [8.788, 0.9, 17.918], [5.586, 8.297, 17.074], [9.701, 8.005, 23.282], [7.039, 2.758, 24.387], [4.217, 8.031, 20.982], [2.793, 2.691, 20.647], [0.645, 8.006, 24.807], [4.452, 8.009, 23.282], [5.566, 9.759, 22.997], [4.194, 4.491, 21.103], [5.5, 4.53, 19.529], [9.334, 8.04, 14.777], [0.644, 1.008, 24.809], [8.286, 6.26, 22.8], [9.418, 1.073, 21.096], [9.489, 2.95, 19.258], [5.572, 7.91, 19.214], [3.085, 4.511, 24.758], [8.022, 6.285, 20.695], [0.315, 6.254, 22.997], [4.394, 9.59, 15.235], [8.281, 8.322, 17.251], [6.646, 2.873, 19.156], [8.168, 9.76, 20.705], [9.41, 7.98, 21.197], [0.317, 2.758, 22.996], [3.036, 9.757, 22.799], [9.782, 9.681, 19.416], [9.702, 4.505, 23.283], [6.887, 4.55, 21.001], [1.673, 4.501, 20.948], [10.526, 1.137, 19.193], [1.499, 6.217, 18.996], [8.336, 1.011, 24.758], [1.788, 9.756, 24.384], [0.315, 7.931, 19.638], [3.321, 1.491, 16.192], [4.262, 9.881, 19.058], [9.702, 1.008, 23.282], [5.894, 1.007, 24.812], [7.038, 6.258, 24.385], [8.04, 2.776, 20.691], [3.086, 8.008, 24.757], [2.877, 6.252, 20.644], [3.086, 1.009, 24.752], [6.911, 8.009, 20.795], [8.333, 4.509, 24.755], [4.452, 4.509, 23.283], [6.93, 0.995, 20.844], [8.337, 8.008, 24.758], [8.286, 9.759, 22.801], [0.186, 4.599, 19.609], [5.566, 2.758, 22.998], [3.037, 6.258, 22.8], [5.895, 8.01, 24.809], [1.327, 0.836, 17.632], [0.313, 9.756, 22.996], [0.793, 2.953, 15.837], [4.454, 1.008, 23.281], [7.04, 9.758, 24.387], [5.565, 6.26, 22.995], [7.541, -0.178, 17.244], [1.644, 7.903, 21.116], [2.797, 4.448, 17.08], [9.487, 6.283, 19.29], [8.03, 8.294, 10.459], [1.853, 6.061, 16.61], [9.421, 4.548, 21.19], [10.385, 5.994, 16.803], [4.062, 0.979, 14.209], [2.089, 2.602, 17.046], [10.118, 6.81, 11.48], [1.662, 0.948, 20.531], [1.832, 9.124, 18.959], [7.627, 5.902, 15.293], [6.237, 6.283, 13.383], [5.987, 0.825, 17.342], [4.113, 2.714, 19.11], [7.125, 3.839, 12.304], [1.429, 2.995, 18.925], [3.038, 9.819, 17.197], [0.786, 3.975, 13.916], [8.821, 6.905, 16.196], [6.716, 6.165, 19.032], [2.486, 7.749, 16.657]]}, "notes_on_the_results": {"known_limit": "Where our DFT code holds a lanthanide's 4f shell in the core, it uses pslibrary's PAW files with an added f projector. That projector was set by agreement with VASP, so a repeat in VASP isn't wholly independent. "}, "run_times": ["melt and quench of 2 cells with the learned potential PET-MAD, 64 runs (168 atoms): 1,987 to 5,715 s each on 4 vCPUs (AMD EPYC, Intel Xeon).", "r²SCAN relaxation in our DFT code, 127 runs (168 atoms): 121 to 622 s each on 16 vCPUs (AMD EPYC, Intel Xeon).", "HSE06 single point in our DFT code, 4 runs (168 atoms): 424 to 1,151 s each on 16 vCPUs (AMD EPYC, Intel Xeon)."]}